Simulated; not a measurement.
{"formula": "La2NiO3F2", "space_group": "Cccm", "property": "dielectric response", "method": {"name": "r²SCAN+U (U = 2.4 eV on Ni) finite displacements for the vibrations and the Born charges, by forces and Berry phases, and HSE06 perturbation theory for the electronic permittivity, at 0 K, in its magnetic order", "program": "dft", "known_error": "In our tests of this method on magnetic insulators in which HSE06 gave a value, most of them with a U, the electronic permittivity was typically 5% from the measured one (12 crystals, whose mean errors reached 10%), and the static one typically 7% (15, many measured at room temperature, whose mean errors reached 21%)."}, "notes": ["Perturbation theory here doesn't take r²SCAN with spin, so the electronic permittivity is HSE06's, on the same structure.", "The indices and the reflectance, at normal incidence, hold well below the gap and above the vibrations, and the polarisability is by Clausius and Mossotti's relation. A single permittivity is a mean over directions, and the single index and the reflectance follow from the mean electronic permittivity. The principal indices are listed lowest first, and the birefringence is their spread.", "Tensors have x along a and y in the plane of a and b, and a Born tensor is that of the atom at its site's listed position, with a row for each direction of the field. An element's sites are numbered in the structure's order.", "The listed frequencies are harmonic, at Γ and transverse, with each degenerate set given once, and a negative one is imaginary. Stability away from Γ wasn't calculated.", "The remaining notes are on the crystal's structure and ground state.", "In our tests on oxides of divalent Mn or Ni, the gap in r²SCAN with a U was mostly too narrow, by up to 1.8 eV.", "r²SCAN+U can choose the wrong magnetic order, or give one to a crystal that really has none."], "structure": {"cell": {"a": 5.802, "b": 12.98, "c": 5.65}, "sites": [["La", "8l", 0.2153, 0.8912, 0], ["Ni", "4e", 0.25, 0.25, 0], ["O", "4a", 0, 0, 0.25], ["O", "8h", 0, 0.2265, 0.25], ["F", "8l", 0.1381, 0.4094, 0]], "relaxed_in": "r²SCAN+U (U = 2.4 eV on Ni)", "starting_structure": "a calculated one from the Open Quantum Materials Database"}, "values": {"static_permittivity": null, "electronic_permittivity": 3.78, "ionic_permittivity": null, "refractive_index": 1.94, "principal_refractive_indices": [1.928, 1.933, 1.972], "birefringence": 0.045, "reflectance_below_the_gap": 0.103, "electronic_polarisability_Å3_per_formula_unit": 12.2, "static_permittivity_tensor": null, "electronic_permittivity_tensor": [[3.74, 0, 0], [0, 3.72, 0], [0, 0, 3.89]], "born_charges_e": [{"site": "La", "mean": 4.12, "tensor": [[3.91, -0.2, 0], [-0.45, 4.31, 0], [0, 0, 4.12]]}, {"site": "Ni", "mean": 1.98, "tensor": [[2.23, 0.12, 0], [0.25, 1.65, 0], [0, 0, 2.05]]}, {"site": "O1", "mean": -2.62, "tensor": [[-1.96, 0, 0], [0, -3.0, 0], [0, 0, -2.91]]}, {"site": "O2", "mean": -2.33, "tensor": [[-2.34, 0, 0], [0, -2.07, 0], [-0.17, 0, -2.58]]}, {"site": "F", "mean": -1.46, "tensor": [[-1.71, -0.11, 0], [-0.05, -1.57, 0], [0, 0, -1.12]]}], "infrared_active_frequencies_cm-1": [93, 110, 133, 148, 168, 182, 191, 207, 209, 270, 282, 283, 310, 333, 341, 359, 466, 471, 506, 521], "permittivity_that_each_adds": null, "other_optical_frequencies_cm-1": [-45, 111, 115, 121, 140, 140, 151, 179, 190, 197, 202, 253, 265, 281, 294, 300, 304, 332, 353, 370, 389, 395, 424, 547, 583], "highest_polar_longitudinal_frequency_cm-1": 585}, "ground_state": {"method": "r²SCAN+U", "program": "dft", "energy_above_hull_meV_per_atom": 108, "magnetic_order": "antiferromagnetic"}, "notes_on_the_results": {"notes": ["The static permittivity is too unsure to count as a result. A vibration at Γ is imaginary, at 45i cm⁻¹, so in r²SCAN+U the crystal would distort, unless zero-point motion or heat holds it. The ions' response holds only at a minimum. Moving the atoms along the vibration at 45i cm⁻¹ would lower the space group to C2/c. As calculated, the static permittivity would be 11.9 along a, 20.0 along b and 23.2 along c, with a mean of 18.4.", "The lowest optical vibration's kinetic energy is 47% La, 39% F and 14% O, and the highest one's 99% O.", "The structure's symmetry forbids piezoelectricity.", "For comparison, the crystal was relaxed again and calculated wholly in PBEsol, with a U of 6.2 eV on Ni. Its volume there is 1.7% smaller. That gives a mean electronic permittivity of 4.35 and no firm static one, with the lowest vibration at 56i cm⁻¹. That relaxation, and any run in PBEsol with phonons or Berry phases, count in this record's times, but not in its values."]}, "run_times": {"this_property": ["r²SCAN+U finite-difference Γ-point phonons with their ground state (16 atoms, 48 k-points, spin-polarised): 14 min on 16 vCPUs (AMD EPYC).", "r²SCAN+U single point with Berry-phase polarisation, 6 runs (16 atoms, 4×4×4 k-mesh, spin-polarised): 1.9 to 2.6 min each on 4 vCPUs (AMD EPYC), summing to 14 min.", "r²SCAN+U single point with Berry-phase polarisation, 10 runs (16 atoms, 4×4×4 k-mesh, spin-polarised): 54 to 70 s each on 16 vCPUs (AMD EPYC), summing to 9.8 min.", "HSE06 single point (16 atoms, 16 k-points, spin-polarised): 26 s on 16 vCPUs (AMD EPYC).", "HSE06 DFPT permittivity and Born charges with their ground state (16 atoms, 16 k-points, spin-polarised): 13 min on 16 vCPUs (AMD EPYC).", "PBEsol+U single point (16 atoms, 48 k-points, spin-polarised): 21 s on 4 vCPUs (AMD EPYC).", "PBEsol+U single point (16 atoms, 200 k-points, spin-polarised): 13 s on 16 vCPUs (AMD EPYC).", "PBEsol+U relaxation (16 atoms, 48 k-points, spin-polarised, 6 steps): 17 s on 16 vCPUs (AMD EPYC).", "PBEsol+U single point with band energies, 2 runs (16 atoms, 200 k-points, spin-polarised): 14 s (bands at 20 k-points) and 24 s (bands at 90 k-points) on 16 vCPUs (AMD EPYC).", "PBEsol+U DFPT Γ-point phonons, permittivity and Born charges with their ground state (16 atoms, 48 k-points, spin-polarised): 8.9 min on 16 vCPUs (AMD EPYC).", "Together these used 13 vCPU-hours."]}}